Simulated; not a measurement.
{"step": "CH2CHCCHCHCHC* + O* → CHCHCCHCHCHC* + OH*", "face": "Rh(111)", "about": "Part of a network of reactions for the thermal atomic layer deposition of Rh on itself. The slab was cut from the crystal at rev-vdW-DF2's lattice (a = 3.811 Å), and is 6.6 Å thick, with its lowest 50% of atoms held. In rev-vdW-DF2's tests of this slab with Cl, CO and an adatom, a finer k-mesh than the energies' moved an energy of adsorption by up to 0.01 eV (0.6%), a wider cell (where the site was the same) by 0.04 eV (2.1%), and more held layers by 0.06 eV (3.0%), where the percentages are of those energies' mean size. The clean slab has no moment in rev-vdW-DF2, but r²SCAN+rVV10 has a magnetic state that is 3 meV an atom lower, which isn't used.", "method": "Plane-wave PAW DFT in our DFT code. rev-vdW-DF2 made the structures and vibrations, from starts that learned potentials proposed, and r²SCAN+rVV10, optB88-vdW and RPBE are single points on those structures. optB88-vdW is close kin to rev-vdW-DF2, so their agreement shows little, and RPBE has no dispersion, so it binds large fragments too weakly. A star marks what is adsorbed. Each fragment is alone in its cell on a clean face, where a film that grows is crowded and rough. Energies are electronic, with no zero-point energy unless they say so. The slab is Rh64, with its lowest 32 atoms held, in a cell of 1.01 nm² by 22.5 Å, with a dipole correction. Its k-mesh is 2×2 shifted for structures and 3×3 shifted for energies, which are extrapolated from a Gaussian smearing of 0.2 eV. Each energy had a search for lower electronic states. rev-vdW-DF2's also tested for a magnet, and the other methods have spin only where it found one. Wavenumbers are with the slab held still, so by the reduced mass the stretch of a bond to one of its atoms is too low, by up to about half where that atom is much the lighter. Reactants and products are each at their lowest found, and apart, from runs that aren't among those timed here. Atoms count as bonded within 1.22 times the sum of their covalent radii plus 0.1 Å, and hollows of different stacking aren't told apart.", "search": "The learned potential PET-MAD began 18 scans and 40 guesses with the bonds half made, and refined the lowest, which it also tried at 24 other places. Another learned potential climbed from 32 copies of the lowest tops. DFT tried 3 of the lowest paths, and a lower one may exist. Moves between sites and conformers are taken to be faster than the step. One calculator jumped between all these structures, which is the likely cause of any warning on its trajectory's energy.", "known_errors": ["Against 15 barriers of small molecules on Ru, Rh, Ir and NiAl, derived from measurements (three are those of functionals that match molecular beams, one of them RPBE), the mean absolute error was 0.41 eV (46% of the mean size) in rev-vdW-DF2, 0.50 (55%) in r²SCAN+rVV10, 0.35 (39%) in optB88-vdW and 0.16 (18%) in RPBE. On average rev-vdW-DF2 put the 7 from the gas 0.56 eV (77%) too low, the 5 splittings on the surface 0.29 eV (31%) too low and the 3 recombinations 0.28 eV (22%) too high. In rev-vdW-DF2, 29 differences between them of over 0.2 eV (0.87 on average) were 58% off, and 86% had the right sign. So rev-vdW-DF2 missed our pass mark (0.2 eV and 25%, with differences under 50% off and 85% right in sign). RPBE met it. Trends between faces are barely tested. No measured case had a halogen, a precursor or a large ligand, or was on Mo or a silicide.", "A random 162 steps were searched again on PET-MAD alone, about three times as hard and from another seed. In rev-vdW-DF2 its top was over 0.1 eV lower (about 14% of a typical barrier) in 24, and that much higher in 11. Only 10 of the lower ones were converged saddles that lead to the products, and those were at most 0.5 eV lower.", "As a test of the program alone, VASP made r²SCAN+rVV10 single points on the same structures for 1099 steps of smaller fragments without spin. Its barriers differed from our DFT code's by a mean 0.004 eV (0.6% of their mean size), and by at most 0.03."], "outcome": "The top is a saddle that was converged on DFT's forces, with a negative curvature along its mode. DFT relaxations from its two sides gave the structures before and after it. Those could stop at 0.05 eV/Å, so either may be a shelf and no true minimum.", "top_above_the_reactants_eV": {"rev-vdW-DF2": 1.34, "r²SCAN+rVV10": 1.41, "optB88-vdW": 1.43, "RPBE": 1.44, "range": "0.10 eV, 7% of their mean size (0.09 eV without RPBE)"}, "reaction_energy_eV": {"rev-vdW-DF2": 0.16, "r²SCAN+rVV10": 0.08, "optB88-vdW": 0.22, "RPBE": 0.28, "range": "0.20 eV, 108% of their mean size (0.14 eV without RPBE)", "signs": "agree"}, "rates": {"about": "By transition-state theory, at kT/h over the highest in free energy of the top and the two sides, with no tunnelling, diffusion or count of equivalent paths. Where two fragments meet, a constant is per site, and is to be multiplied by both coverages. The adsorbate's atoms vibrate harmonically on a rigid slab, with imaginary modes and those under 50 cm⁻¹ raised to that, which understates the entropy of what is loosely bound.", "°C": [200, 300, 400], "forward": {"rev-vdW-DF2_zero_point_change_to_the_top_eV": -0.18, "rev-vdW-DF2_prefactor_over_the_top_at_300_°C_per_s": "7.1e+12", "log10_rate_constant_per_s": {"rev-vdW-DF2": [0.4, 2.6, 4.2], "r²SCAN+rVV10": [-0.4, 2.0, 3.7], "optB88-vdW": [-0.6, 1.8, 3.5], "RPBE": [-0.7, 1.7, 3.5], "range": [1.1, 0.9, 0.7], "range_without_RPBE": [1.0, 0.8, 0.7]}}, "backward": {"rev-vdW-DF2_zero_point_change_to_the_top_eV": -0.13, "rev-vdW-DF2_prefactor_over_the_top_at_300_°C_per_s": "5.1e+12", "log10_rate_constant_per_s": {"rev-vdW-DF2": [1.6, 3.5, 4.9], "r²SCAN+rVV10": [-0.1, 2.2, 3.8], "optB88-vdW": [1.2, 3.2, 4.7], "RPBE": [1.7, 3.7, 5.0], "range": [1.8, 1.5, 1.2], "range_without_RPBE": [1.7, 1.3, 1.1]}}}, "in_rev-vdW-DF2": {"apart": {"CH2CHCCHCHCHC*": "C to 3 Rh; C to 1 Rh (×5); C to 2 Rh", "O*": "O to 3 Rh", "CHCHCCHCHCHC*": "C to 3 Rh; C to 1 Rh (×4); C to 2 Rh (×2)", "OH*": "O to 3 Rh"}, "along_the_path": {"before": {"eV_against_the_top_on_the_structures_mesh": -1.22, "parting_C11–H13_Å": 1.14, "forming_H13–O14_Å": 2.94, "bonded": "C to 3 Rh; C to 1 Rh (×4); C to 2 Rh (×2); H to 1 Rh; O to 3 Rh"}, "top": {"eV_against_the_top_on_the_structures_mesh": 0.0, "parting_C11–H13_Å": 1.42, "forming_H13–O14_Å": 1.42, "bonded": "C to 3 Rh; C to 1 Rh (×4); C to 2 Rh (×2); H to 1 Rh; O to 2 Rh"}, "after": {"eV_against_the_top_on_the_structures_mesh": -1.03, "parting_C11–H13_Å": 2.56, "forming_H13–O14_Å": 0.98, "bonded": "C to 3 Rh; C to 1 Rh (×4); C to 2 Rh (×2); O to 2 Rh"}}, "at_the_top": {"bonds_to_the_slab_Å": {"C1–Rh(s)": [1.96, 1.97, 2.05], "C2–Rh(s)": [2.16], "C4–Rh(s)": [2.34], "C6–Rh(s)": [2.18], "C8–Rh(s)": [2.05, 2.12], "C9–Rh(s)": [2.23], "C11–Rh(s)": [2.11, 2.19], "H13–Rh(s)": [1.93], "O14–Rh(s)": [2.01, 2.02]}, "own_bonds_Å": {"C1–C2": 1.43, "C2–C4": 1.46, "C4–C6": 1.42, "C6–C8": 1.46, "C8–C9": 1.43, "C9–C11": 1.45}, "bader_charge_e": -1.27, "bader_charges_e": {"C1": -0.33, "C2": -0.06, "C4": -0.05, "C6": -0.06, "C8": -0.17, "C9": -0.06, "C11": -0.33, "O14": -0.81}, "work_function_eV": {"clean": 5.43, "with_it": 4.61}, "d_band_centre_of_the_bonded_atoms_when_clean_eV": -1.77, "largest_move_of_a_slab_atom_Å": 0.24, "wavenumbers_cm-1": "1533i 158 197 221 253 292 303 317 375 397 415 446 479 485 509 513 541 556 584 765 782 811 859 901 931 966 1059 1071 1152 1159 1174 1202 1275 1322 1345 1379 1409 2921 2970 3007 3038 3071", "structure_Å": "C1 0.00 0.00 1.28; C2 -0.86 -0.79 2.10; H3 -1.65 -0.34 2.70; C4 -0.56 -2.21 2.31; H5 -1.32 -2.78 2.85; C6 0.73 -2.80 2.21; H7 0.90 -3.73 2.77; C8 1.90 -2.10 1.70; C9 3.21 -2.51 2.11; H10 3.26 -3.31 2.86; C11 4.47 -1.89 1.72; H12 5.32 -2.10 2.39; H13 4.92 -0.55 1.69; O14 6.02 0.34 1.57; Rh(s) -1.40 -0.78 0.01; Rh(s) 1.43 -0.79 0.18; Rh(s) 0.00 1.59 0.13; Rh(s) -0.09 -3.15 0.22; Rh(s) 2.68 -3.17 0.05; Rh(s) 5.37 -3.09 0.11; Rh(s) 4.04 -0.76 -0.02; Rh(s) 6.76 -0.73 0.03; Rh(s) 5.38 1.57 0.11"}}, "run_times": ["a search for a fragment's poses with the learned potential PET-MAD (77 atoms): 635 s on 16 vCPUs (AMD EPYC).", "a search for a step's saddles with the learned potential PET-MAD (78 atoms): 1,165 s on 16 vCPUs (AMD EPYC).", "rev-vdW-DF2 search for a saddle and its ends in our DFT code, with the learned potential PET-MAD choosing the steps (78 atoms): 768 s on 16 vCPUs (AMD EPYC).", "rev-vdW-DF2 relaxation of a slab in our DFT code (64 atoms): 27 s on 16 vCPUs (AMD EPYC).", "rev-vdW-DF2 single point on a slab in our DFT code, with a search for lower electronic states, 3 runs (64 to 78 atoms): 21 to 332 s each on 16 vCPUs (AMD EPYC).", "r²SCAN+rVV10 single point on a slab in our DFT code, with a search for lower electronic states, 2 runs (64 to 78 atoms): 103 to 268 s each on 16 vCPUs (AMD EPYC).", "optB88-vdW single point on a slab in our DFT code, with a search for lower electronic states, 2 runs (64 to 78 atoms): 43 to 60 s each on 16 vCPUs (AMD EPYC).", "RPBE single point on a slab in our DFT code, with a search for lower electronic states, 2 runs (64 to 78 atoms): 26 to 52 s each on 16 vCPUs (AMD EPYC).", "searches for saddles and their ends with a learned potential, and not DFT (78 atoms): 12 s on one shared H100.", "rev-vdW-DF2 force constants of an adsorbate by finite differences in our DFT code, 3 runs (78 atoms): 423 to 598 s each on 16 vCPUs (AMD EPYC)."]}